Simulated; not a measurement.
{"formula": "TaCoNiRh", "space_group": "Pmmm", "property": "magnetic ground state among collinear orders", "method": {"name": "r²SCAN", "program": "dft", "known_error": "On metals of V to Ni other than oxides and halides in our tests, it told rightly whether a magnet has a net moment or is an antiferromagnet in 82 of 96, made strong magnets' net moments 14% too large on average, and gave moments to 13 of 22 that have no magnetic order. Its competing phases and elements may have used any of our builds. Put on one zero, their energies agreed within 0.13 meV per atom in nine of ten, but about one magnetic run in fifty ended in another state."}, "notes": ["The moments are spins alone, and a site's is that within a sphere whose radius is about 0.4 of its atom's shortest bond.", "The values with spin–orbit coupling rest on a further run, with no atom moved and the spins started along c. All the others leave it out.", "Moments that are too large can reverse the polarisation's sign, as they do in iron.", "r²SCAN puts the magnetic metals Cr, Fe and Co too low in energy beside many of their compounds, so one that has been made can seem unstable, most of all where that element is among its competing phases.", "In our tests r²SCAN made most magnetic metals' net moments too large, a few by over half. A weak moment can be several times too large, and even a large one may not be real."], "caution": "Some of these results are doubtful; see the notes after them.", "values": {"magnetic_order": "ferromagnetic", "kind_of_order_is_decided_in_this_method": true, "net_moment_μB_per_formula_unit": 0.87, "magnetisation_T": 0.2, "site_moments_μB": {"Ta": -0.2, "Co": 1.01, "Ni": 0.2, "Rh": 0.12}, "spin_polarisation_at_fermi_level_percent": -83, "with_spin_orbit": {"sizes_of_spin_moments_μB": {"Ta": 0.19, "Co": 1.01, "Ni": 0.2}, "net_spin_moment_μB_per_formula_unit": 0.89}, "without_it_on_the_same_k_points": {"sizes_of_spin_moments_μB": {"Ta": 0.19, "Co": 1.01, "Ni": 0.2}, "net_spin_moment_μB_per_formula_unit": 0.88}, "list_of_orders": [{"order": "parallel spins", "energy_meV_per_magnetic_atom": 0}, {"order": "spins opposed in none of the Co–Co pairs at 3.66 Å, none at 3.72 Å and half at 3.77 Å", "energy_meV_per_magnetic_atom": 12.0}, {"order": "spins opposed in none of the Co–Co pairs at 3.66 Å, none at 3.72 Å and all at 3.77 Å (1.2 μB on Co)", "energy_meV_per_magnetic_atom": 25}, {"order": "spins opposed in all of the Co–Co pairs at 3.66 Å, none at 3.72 Å and all at 3.77 Å (1.3 μB on Co)", "energy_meV_per_magnetic_atom": 60}]}, "structure": {"cell": {"a": 3.662, "b": 3.723, "c": 3.771}, "sites": [["Ta", "1a", 0, 0, 0], ["Co", "1f", 0.5, 0.5, 0], ["Ni", "1g", 0, 0.5, 0.5], ["Rh", "1d", 0.5, 0, 0.5]], "relaxed_in": "r²SCAN", "starting_structure": "a calculated one from the Alexandria database"}, "ground_state": {"method": "r²SCAN", "program": "dft", "energy_above_hull_meV_per_atom": 12}, "notes_on_the_results": {"notes": ["By their coarse meshes of k-points, the list's energies can be several meV off.", "The polarisation is averaged over about 0.1 eV, and is negative since it favours the minority spin.", "This is the lowest state found from ten collinear starts. The list's distances and energies, per Co, are from rougher runs with fewer k-points, on the structure relaxed from parallel spins. With the two compared states relaxed and with the full k-points, the best other state of short period (spins opposed in none of the pairs at 3.66 Å, none at 3.72 Å and all at 3.77 Å) lies 23 meV per Co higher. An order that turns over less often, as with two layers up and two down, or unevenly, as with one spin in four, lies closer to parallel spins, at +11.7 meV per Co with the full k-points, but isn't counted as the best other state. The list leaves out further states, from +66 up."]}}